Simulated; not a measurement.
{"formula": "Fe4Al3B2", "space_group": "P4/mmm", "property": "electric field gradients and quadrupole couplings", "method": {"name": "r²SCAN", "program": "dft", "known_error": "In our tests on 74 crystals, none a known magnet or with a U, 83 quadrupole couplings lay typically 10% from the measured ones, but small ones can be far off, and in four salts with nearly degenerate d orbitals Fe's Mössbauer splittings were mostly 1.6 to 3 times too large."}, "notes": ["The gradients are for atoms at rest. Vzz is the tensor's principal value of largest size. A coupling is the size of eQVzz/h, for the isotope's tabulated quadrupole moment Q (Stone, IAEA, INDC(NDS)-0833, 2021). A site's number counts its element's sites in the structure's order.", "The gradients are those of the magnetic state, whose order, uneven filling of the orbitals or slight distortion can give a site a gradient or an asymmetry that the structure's symmetry forbids. Where it makes a site's atoms differ, the largest is given. An NQR line leaves out the hyperfine field of that order, which would split it.", "The remaining notes are on the crystal's structure and ground state.", "r²SCAN puts the magnetic metals Cr, Fe and Co too low in energy beside many of their compounds, so one that has been made can seem unstable, most of all where that element is among its competing phases.", "r²SCAN can give a metal moments that are too large, or that the real one lacks, and can choose the wrong order."], "caution": "Some of these results are doubtful; see the notes after them.", "structure": {"cell": {"a": 8.059, "c": 2.789}, "sites": [["Fe", "4j", 0.3222, 0.3222, 0], ["Fe", "4l", 0.2608, 0, 0], ["Al", "1b", 0, 0, 0.5], ["Al", "1d", 0.5, 0.5, 0.5], ["Al", "4o", 0.1588, 0.5, 0.5], ["B", "4k", 0.1976, 0.1976, 0.5]], "relaxed_in": "r²SCAN", "starting_structure": "a guess, made by putting other elements into another crystal's structure, and relaxing or resizing it with learned potentials"}, "values": {"sites": {"Fe1": {"Vzz_1e21_V_per_m2": 1.51, "asymmetry": 0.05}, "Fe2": {"Vzz_1e21_V_per_m2": 3.97, "asymmetry": 0.17}, "Al1": {"Vzz_1e21_V_per_m2": 0.5, "asymmetry": 0.0, "Vzz_axis": "along c", "isotope": "27Al", "quadrupole_coupling_size_MHz": 1.77, "highest_NQR_line_MHz": 0.531}, "Al2": {"Vzz_1e21_V_per_m2": 0.25, "asymmetry": 0.0, "Vzz_axis": "along c", "isotope": "27Al", "quadrupole_coupling_size_MHz": 0.893, "highest_NQR_line_MHz": 0.268}, "Al3": {"Vzz_1e21_V_per_m2": 0.7, "asymmetry": 0.34, "Vzz_axis": "at right angles to c (towards a neighbouring B)", "isotope": "27Al", "quadrupole_coupling_size_MHz": 2.47, "highest_NQR_line_MHz": 0.724}, "B": {"Vzz_1e21_V_per_m2": 0.53, "asymmetry": 0.04, "isotope": "11B", "quadrupole_coupling_size_MHz": 0.521, "highest_NQR_line_MHz": 0.261}}}, "ground_state": {"method": "r²SCAN", "program": "dft", "energy_above_hull_meV_per_atom": 43, "magnetic_order": "antiferromagnetic"}, "notes_on_the_results": {"notes": ["By Löwdin's projections, Al1's p orbital along the axis of Vzz holds 0.78 electrons, and the two across it 0.70 each on average; Al2's p orbital along the axis of Vzz holds 0.78 electrons, and the two across it 0.79 each on average; Al3's p orbital along the axis of Vzz holds 0.70 electrons, and the two across it 0.79 each on average. These counts move charge from anions to cations, so they compare only between sites with like neighbours, and to about 0.03 electron. In our tests an imbalance of under 0.2 electron followed the gradient poorly.", "At Fe1, Fe2 and B, a coarser mesh of k-points may change the gradient by up to a quarter, or by 0.04 × 10²¹ V/m² where it is small."]}, "run_times": {"this_property": ["r²SCAN single point with electric field gradients, 2 runs (36 atoms, spin-polarised): 58 s (144 k-points) and 79 s (300 k-points) on 16 vCPUs (AMD EPYC).", "r²SCAN single point (36 atoms, 320 k-points, spin-polarised): 2.1 min on 16 vCPUs (AMD EPYC).", "Together these used 70 vCPU-minutes."]}}